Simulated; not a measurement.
{"formula": "ScRhAu", "space_group": "P6_3/mmc", "property": "Mössbauer parameters", "of": {"nucleus": "197Au"}, "method": {"name": "r²SCAN", "program": "dft", "known_error": "Those of linear gold(I) were 11 to 38% too small, and those of square-planar gold(III) up to 1.9 mm/s off, most of all where the measured one is near zero."}, "notes": ["Spin–orbit coupling is left out, which can move the gradients at and beside Au. In our tests it moved some heavy elements' by next to nothing, and Bi's in Bi₂Se₃ by over half.", "The line was fitted to shifts from −1.47 to +2.45 mm/s, so one outside that range may be further off."], "values": {"sites": {"Au": {"isomer_shift_mm_per_s": null, "quadrupole_splitting_mm_per_s": -1.0, "Vzz_1e21_V_per_m2": -9.44, "asymmetry": 0, "Vzz_axis": "along c (towards a neighbouring Au)"}}}, "structure": {"cell": {"a": 4.59, "c": 5.498}, "sites": [["Sc", "2c", "1/3", "2/3", 0.25], ["Rh", "2d", "1/3", "2/3", 0.75], ["Au", "2a", 0, 0, 0]], "relaxed_in": "r²SCAN", "starting_structure": "a calculated one from the Alexandria database"}, "ground_state": {"method": "r²SCAN", "program": "dft", "energy_above_hull_meV_per_atom": 90, "magnetic_order": "none"}, "notes_on_the_results": {"notes": ["The parameters are for atoms at rest. Velocities are for the γ ray of 77.3 keV. The splitting has the sign of eQVzz, for the ground level's tabulated quadrupole moment Q of +547 mb (Stone, IAEA, INDC(NDS)-0833, 2021).", "At Au the isomer shift comes out as +2.87 mm/s.", "By Löwdin's projections in the DFT code, Au's d orbitals hold 9.62 electrons, and dxy + dx²−y² − (dxz + dyz)/2 − dz² is +0.01, with z along the axis of Vzz. These counts move charge from anions to cations, so they compare only between sites with like neighbours, and to about 0.03 electron. A positive imbalance makes Vzz more positive, but uneven p orbitals, which aren't counted, often outweigh it.", "The isomer shift is against a source in Pt, from the density at the nucleus by a straight line that is fitted to the measured shifts of 12 sites. It misses those by nearly a fifth of their range, so the shift isn't given as a value."]}, "run_times": {"this_property": ["r²SCAN single point with electric field gradients (6 atoms, 4,860 k-points): 54 s on 4 vCPUs (Intel Xeon).", "r²SCAN single point with electric field gradients on a coarser k-mesh as a check (6 atoms, 2,352 k-points): 26 s on 4 vCPUs (Intel Xeon).", "r²SCAN single point (6 atoms, 1,089 k-points): 23 s on 4 vCPUs (Intel Xeon).", "Together these used 6.9 vCPU-minutes."]}}